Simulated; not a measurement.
{"formula": "Cu3As", "space_group": "Pm-3m", "property": "optical response and colour of a metal", "method": {"name": "r²SCAN", "program": "dft", "known_error": "In our tests on 21 metals, its reflectance near 633 nm missed the measured one by 4 percentage points in the median, but by 19 to 28 in copper, TiN and AuAl₂, and in an earlier test by 38 in VN."}, "notes": ["The spectrum is that of independent particles, without local fields or spin–orbit coupling. The free electrons' damping isn't calculated, but taken as 0.1 eV. The transitions between bands are smeared by 0.1 eV, and their lifetimes, which would smooth peaks and dips, are left out.", "A reflectance is a flat surface's at normal incidence, and the colour is that of its mirror reflection in daylight. They and ε are means over polarisations. The film is free-standing and has that mean ε, and the sunlight is AM1.5G. The sphere is far smaller than the wavelength, and a value for a range is a mean over photon energy. The dip is the lowest clear local minimum from 390 to 750 nm, and its place is only rough.", "r²SCAN puts the filled d bands of Cu too high, so any transitions from them begin too low, in a true metal by some tenths of an eV.", "The lowest plasmon is taken as the first energy at which ε₁ rises through zero with an ε₂ under 2, or under 5 if that zero is sharp. The strongest peak of energy loss can lie far higher. Over 8 eV ε₁ often grazes zero, so the plasmon can be many eV wide, and another zero could have counted. Its energy hasn't been tested against measurement."], "caution": "The crystal's structure or ground state is in some doubt; see the notes after the results.", "structure": {"cell": {"a": 3.706}, "sites": [["Cu", "3c", 0, 0.5, 0.5], ["As", "1a", 0, 0, 0]], "relaxed_in": "r²SCAN", "starting_structure": "a calculated one from the Materials Project"}, "values": {"unscreened_plasma_energy_of_free_electrons_eV": 7.51, "lowest_plasmon_eV": 16.71, "interband_onset_eV": null, "reflectance_percent": {"450 nm": 51, "550 nm": 42, "633 nm": 52, "650 nm": 54}, "permittivity_at_633_nm": {"ε1": -3.7, "ε2": 9.8}, "dip_in_reflectance": {"wavelength_nm": 550, "reflectance_percent": 42}, "interband_ε2": {"0.5 eV": 70, "0.75 eV": 15, "1 eV": 6.4, "1.25 eV": 5.8, "1.5 eV": 8.6, "2 eV": 9.0, "3 eV": 13, "5 eV": 6.6}, "plasmonic_quality_−ε1/ε2_at_633_nm": 0.38, "colour_CIELAB": {"L*": 72, "a*": 8, "b*": -6, "C*": 10}, "sunlight_absorbed_by_an_opaque_piece_percent": 33, "daylight_through_a_10_nm_film_percent": 38, "absorption_of_a_small_sphere_in_water_um2_per_um3": {"400 to 700 nm": 19, "700 to 1350 nm": 5.5}, "mean_interband_ε2_from_800_to_2500_nm": 15}, "ground_state": {"method": "r²SCAN", "program": "dft", "energy_above_hull_meV_per_atom": 46, "magnetic_order": "none"}, "notes_on_the_results": {"notes": ["The mean ε₁ first rises through zero at 2.17 eV, but with an ε₂ of 10 that is too damped to count as a plasmon. The lowest zero that is sharp, or has little loss, is the plasmon at 16.71 eV.", "Up to 8 eV, the mean ε₂ of the transitions between bands has a local peak of 16 at 2.7 eV. It is already over 1 at 0.3 eV, the lowest energy that is looked at, so no onset is given. A clear window, in which it stays under 1 just above the plasmon, is looked for only where the plasmon lies under 5 eV.", "Between 0.5 and 5 eV, a small sphere of it in water absorbs with its most prominent peak at 2.03 eV, where its cross-section for each volume is 22 μm² per μm³ and ε is −2.4 + 9.8i. By 5 eV that cross-section has risen further, to 73. The sphere's plasmon needs ε₁ near −3.5 and a small ε₂.", "The remaining notes are on the crystal's structure and ground state.", "Another structure of this formula, a measured one (COD 9008266) in space group I-43d, lies 39 meV per atom below the crystal."]}, "run_times": {"this_property": ["r²SCAN single point with independent-particle optics (4 atoms, 1,372 k-points, 54 bands, k·p interpolation between the k-points): 37 s on 4 vCPUs (Intel Xeon)."]}}